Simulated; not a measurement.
{"formula": "Sr3Pd3In", "space_group": "Cmcm", "property": "electric field gradients and quadrupole couplings", "method": {"name": "r²SCAN", "program": "our DFT code", "known_error": "In our tests on 74 crystals, 83 quadrupole couplings of various elements lay typically 10% from the measured ones, and within 25% four times in five, though small ones can be far off."}, "notes": ["The gradients are for atoms at rest. Vzz is the tensor's principal value of largest size. A coupling is the size of eQVzz/h, for the isotope's tabulated quadrupole moment Q (Stone, IAEA, INDC(NDS)-0833, 2021). A site's number counts its element's sites in the structure's order.", "Spin–orbit coupling is left out, which can move the gradients at and beside In. In our tests it moved some heavy elements' by next to nothing, and Bi's in Bi₂Se₃ by over half."], "caution": "Some of these results are doubtful; see the notes after them.", "values": {"sites": {"Sr1": {"Vzz_1e21_V_per_m2": 2.5, "asymmetry": 0.2, "isotope": "87Sr", "quadrupole_coupling_size_MHz": 18.4, "highest_NQR_line_MHz": 3.06}, "Sr2": {"Vzz_1e21_V_per_m2": 5.75, "asymmetry": 0.51, "isotope": "87Sr", "quadrupole_coupling_size_MHz": 42.4, "highest_NQR_line_MHz": 6.91}, "Pd1": {"Vzz_1e21_V_per_m2": 9.31, "asymmetry": 0.81, "isotope": "105Pd", "quadrupole_coupling_size_MHz": 149, "highest_NQR_line_MHz": 40.5}, "Pd2": {"Vzz_1e21_V_per_m2": 8.55, "asymmetry": 0.7, "isotope": "105Pd", "quadrupole_coupling_size_MHz": 136, "highest_NQR_line_MHz": 37.9}, "In": {"Vzz_1e21_V_per_m2": 15.6, "asymmetry": 0.28, "Vzz_axis": "at 87° to its shortest bond (to Pd)", "isotope": "115In", "quadrupole_coupling_size_MHz": 290, "highest_NQR_line_MHz": 48.1}}}, "structure": {"cell": {"a": 4.492, "b": 11.33, "c": 14.557}, "sites": [["Sr", "4c", 0, 0.0105, 0.25], ["Sr", "8f", 0, 0.2887, 0.1058], ["Pd", "4c", 0, 0.7074, 0.25], ["Pd", "8f", 0, 0.4234, 0.5887], ["In", "4a", 0, 0, 0]], "relaxed_in": "r²SCAN", "starting_structure": "a calculated one from the Alexandria database"}, "ground_state": {"method": "r²SCAN", "program": "our DFT code", "energy_above_hull_meV_per_atom": 26, "magnetic_order": "none"}, "notes_on_the_results": {"notes": ["By Löwdin's projections, In's p orbital along the axis of Vzz holds 0.69 electrons, and the two across it 0.76 each on average. These counts move charge from anions to cations, so they compare only between sites with like neighbours, and to about 0.03 electron. In our tests an imbalance of under 0.2 electron followed the gradient poorly.", "The gradient at Pd1 and Pd2 is what is left of large parts that cancel. In our repeats of gradients over 0.3 × 10²¹ V/m² that passed our other checks, our DFT code's and VASP's sizes differed by over a quarter at 3 of 36 sites of Pd and 12 of 55 of Pt.", "At Sr1, Sr2, Pd1 and Pd2, a coarser mesh of k-points may change the gradient by up to a quarter, or by 0.04 × 10²¹ V/m² where it is small.", "Where the asymmetry is near 1, Vzz's sign and axis say little."]}, "run_times": {"this_property": ["Our DFT code, r²SCAN single point with electric field gradients, 2 runs (14 atoms): 18 s (288 k-points) and 23 s (480 k-points) on 16 vCPUs (AMD EPYC).", "Our DFT code, r²SCAN single point (14 atoms, 288 k-points): 27 s on 16 vCPUs (Intel Xeon).", "Together these used 18 vCPU-minutes."]}}